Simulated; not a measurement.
{"formula": "Mn2RhPt", "space_group": "I4/mmm", "property": "Bader charges", "method": {"name": "r²SCAN, with Bader's analysis of the density", "program": "our DFT code", "known_error": "In our tests on over 100 crystals, our DFT code's and VASP's mean charges of an element differed by 0.01 e in the median, and by about 0.3 e at most, in perchlorates, where our DFT code's match a calculation with all the electrons."}, "notes": ["A Bader charge is not an oxidation state: in a salt it's usually smaller, and in an alloy it also counts how the atoms share the space.", "Our own script averages the atoms' charges, and gives any maximum of the density on a bond between two like atoms of a non-metal or metalloid to those atoms.", "Electrons between the atoms, as in an electride, count as an atom's unless the density has a maximum there.", "The values leave out spin–orbit coupling.", "The remaining notes are on the crystal's structure and ground state.", "r²SCAN can give a metal moments that are too large, or that the real one lacks, and can choose the wrong order.", "r²SCAN's large moments on Mn made several metals' volumes over 5% too large in our tests."], "caution": "The crystal's structure or ground state is in some doubt; see the notes after the results.", "structure": {"cell": {"a": 3.955, "c": 7.262}, "sites": [["Mn", "4d", 0, 0.5, 0.25], ["Rh", "2a", 0, 0, 0], ["Pt", "2b", 0, 0, 0.5]], "relaxed_in": "r²SCAN", "starting_structure": "a calculated one from the Open Quantum Materials Database"}, "values": {"mean_charges_e": {"Mn": 0.86, "Rh": -0.6, "Pt": -1.12}, "mean_basin_volumes_Å3": {"Mn": 10.4, "Rh": 16.6, "Pt": 19.3}}, "ground_state": {"method": "r²SCAN", "program": "our DFT code", "energy_above_hull_meV_per_atom": 2, "magnetic_order": "antiferromagnetic"}, "notes_on_the_results": {"notes": ["The remaining notes are on the crystal's structure and ground state.", "The crystal's relaxation began in space group Fm-3m with 4 atoms in the primitive cell, and didn't keep that symmetry.", "Against the structure on which the magnetic orders were first compared, the lowest one's relaxation strains the crystal by up to 16.9%."]}, "run_times": {"this_property": ["Our DFT code, r²SCAN single point with Bader charges (8 atoms, 810 k-points, spin-polarised): 33 s on 4 vCPUs (AMD EPYC)."]}}